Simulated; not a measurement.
{"compound": "Al2(C6H14NO)2(Me)4", "formula": "C16H40Al2N2O2", "g_per_mol": 346.5, "ligands_with_charges_guessed_from_their_bond_lengths": {"C6H14NO": "CNCC(C)(C)C[O-], bound by 1 N and 1 O to 2 metal atoms", "Me": "[CH3-], bound by 1 C"}, "crystal": "The start is a measured structure (at 120 K, Willner et al., 2008, doi:10.1039/b811792f; COD 7004765). As it's used here, it's in P2_1/c and is made of molecules, with 2 C16H40Al2N2O2 in a primitive cell.", "method": "Plane-wave PAW DFT in VASP 6.6.1, at 520 eV, without spin–orbit coupling. rev-vdW-DF2 relaxed the crystal, with its cell and in its starting symmetry unless a mode at Γ proved clearly unstable, and the free molecule. r²SCAN-D4, r²SCAN+rVV10 and, in all but the dearest crystals, PBE0-D4 are single points on those structures. The compound is taken to stay this crystal and to evaporate whole: melting, other crystal forms, the loss of a ligand and decomposition weren't calculated, so a value doesn't show that it can be sublimed. Each molecule is in a cube that keeps it over 9 Å from its images, with a dipole correction. The crystal's k-mesh is 2×2×2 for its energies, in a primitive cell of 8.4×11.5×11.6 Å, and repeats over at least 10.5 Å for its relaxation. PBE0's exact exchange is cut off at 7 Å in both phases. No other size of molecule was tried in the vapour. Its vibrations weren't calculated, so it has no vapour pressure, and the crystal's stability is untested.", "known_errors": ["In a check against measurements, rev-vdW-DF2 met our marks for enthalpies and temperatures, but missed our mark for changes between like compounds. They're mostly halides, carbonyls, cyclopentadienyls and β-diketonates, with no amide or alkoxide. Some vibrations, single points and gases' shapes were redone after its first scores.", "On 69 measured crystals the enthalpy's mean error was 13% in rev-vdW-DF2, 13% in r²SCAN-D4, 19% in r²SCAN+rVV10 and 11% in PBE0-D4, with biases of +8%, +3%, +17% and +3%. Part of that is the measurements', as two of one compound differ by 13% on average, in the 39 that have several. In rev-vdW-DF2 the change between 92 like pairs was off by 14 kJ/mol (81% of its mean size), with the right sign in 40 of the 53 changes of 10 kJ/mol or more.", "On 29, the kelvins at which a measured pressure is reached were off by 8%, 12%, 8% and 12%, in that order of methods, and the pressures by a mean 1.0, 1.6, 1.0 and 1.7 powers of ten. For the 16 metal-organics, hypothetical packings included, log10 of the calculated pressure over the measured one averaged +1.2, +1.9, +0.1 and +2.4, and 9 M(acac)3's entropies of sublimation were 12 to 20% too high, which r²SCAN+rVV10's high enthalpies offset.", "Hypothetical packings were off by 24% in 25 enthalpies and 15% in 6 temperatures, in rev-vdW-DF2. The worst temperature, ZrBr4's, was off by -44%.", "A second DFT program, our DFT code, repeated 44 early crystals' static energies on the same structures. It differed by a mean 1.5% in r²SCAN+rVV10, but was always lower in rev-vdW-DF2: by 4 to 7% for compounds with carbon, and by up to 18% for halides.", "In small crystals, 680 eV (six tested) or finer grids (five) moved the static energies by 0.6% at most. Another 3 Å on the least vacuum and the mesh's least repeat (eleven) moved them by up to 0.3%, or 2% in SbI3. A larger cell for the vibrations moved six crystals' entropies by up to 1.6%, and their lowest optical modes by up to 7%, but in 39 whose first cell had forces of over 0.04 eV/Å it moved the entropy by up to 6%, and in 17 of those a low mode by 10 to 58%. ", "For a random 30 early molecules of over 35 atoms, a longer search of the gas's shapes, from another seed, gained at most 0.6 kJ/mol (0.3% of the static energy). "], "spin": {"net_unpaired_electrons": "0", "about": "No other spin of the crystal's own molecule was calculated. The monomer's spin was chosen separately."}, "sublimation": [{"change": "Al2(C6H14NO)2(Me)4, crystal → Al2(C6H14NO)2(Me)4, gas", "static_energy_kJ_per_mol": {"rev-vdW-DF2": 147.7, "r²SCAN-D4": 134.9, "r²SCAN+rVV10": 154.0, "PBE0-D4": 123.5, "range": "30.5 kJ/mol, 22% of their mean size"}, "enthalpy_at_298_K_kJ_per_mol_guessed_as_2RT_less": {"rev-vdW-DF2": 142.8, "r²SCAN-D4": 129.9, "r²SCAN+rVV10": 149.1, "PBE0-D4": 118.5, "range": "30.6 kJ/mol, 23% of their mean size"}}, {"change": "1/2 Al2(C6H14NO)2(Me)4, crystal → AlC8H20NO (the monomer), gas", "static_energy_kJ_per_mol": {"rev-vdW-DF2": 131.3, "r²SCAN-D4": 129.4, "r²SCAN+rVV10": 140.9, "PBE0-D4": 121.2, "range": "19.7 kJ/mol, 15% of their mean size"}, "enthalpy_at_298_K_kJ_per_mol_guessed_as_2RT_less": {"rev-vdW-DF2": 126.4, "r²SCAN-D4": 124.4, "r²SCAN+rVV10": 135.9, "PBE0-D4": 116.3, "range": "19.6 kJ/mol, 16% of their mean size"}}], "parts_of_the_first_static_energy_kJ_per_mol": {"parting_the_rigid_molecules_in_rev-vdW-DF2": 158.7, "their_relaxing_in_the_gas_in_rev-vdW-DF2": -10.9, "the_D4_term_of_r²SCAN-D4": 78.5, "the_D4_term_of_PBE0-D4": 122.4}, "in_rev-vdW-DF2": {"mean_bonds_Å": {"measured": {"Al–O": 1.898, "Al–C": 1.989, "Al–N": 2.188}, "relaxed_crystal": {"Al–O": 1.919, "Al–C": 2.009, "Al–N": 2.194}, "gas": {"Al–O": 1.916, "Al–C": 2.003, "Al–N": 2.227}}, "crystal": {"density_g_per_cm3": 1.11, "short_contacts_between_molecules_Å": {"C···H": 2.46, "H···H": 2.04, "N···H": 2.83}, "space_group": "P2_1/c", "hall_symbol": "-P 2ybc", "cell_Å_and_degrees": [8.366, 11.602, 11.473, 90.0, 111.464, 90.0], "fractional_sites": "Al 0.9569 0.9646 0.6120; O 0.1450 0.9866 0.5660; N 0.1332 0.9001 0.7933; C 0.3862 0.7980 0.6947; C 0.5913 0.9533 0.8090; C 0.3215 0.0068 0.6364; C 0.4012 0.9218 0.7443; C 0.0628 0.9132 0.8931; C 0.3155 0.9358 0.8408; C 0.8302 0.8130 0.5856; C 0.8802 0.1081 0.6727; H 0.2525 0.7754 0.6370; H 0.4335 0.7357 0.7725; H 0.4638 0.7879 0.6355; H 0.6575 0.9497 0.7419; H 0.6552 0.8926 0.8861; H 0.6070 0.0412 0.8484; H 0.3390 0.0958 0.6748; H 0.3934 0.0009 0.5723; H 0.1370 0.8622 0.9769; H 0.9283 0.8847 0.8588; H 0.0683 0.0046 0.9195; H 0.3879 0.8856 0.9264; H 0.3206 0.0275 0.8688; H 0.6925 0.8222 0.5275; H 0.8362 0.7674 0.6716; H 0.8837 0.7528 0.5341; H 0.7447 0.1274 0.6150; H 0.9588 0.1769 0.6532; H 0.8947 0.1149 0.7719; H 0.1304 0.8128 0.7748"}, "gas": {"Al2(C6H14NO)2(Me)4": {"search": "The learned potential OrbMol-v2 relaxed 24 shaken starts, with any groups turned, and no other isomer tried. DFT relaxed the shape that it has in the crystal's start, and the potential's lowest. They ended within 0.3 kJ/mol.", "ligand_atoms_at_bonding_distance": "Al has 2 C and 1 N and 2 O (×2)", "dipole_D": 0.0, "structure_Å": "Al -0.864 0.767 0.961; Al 0.864 -0.767 -0.961; O 0.857 0.776 0.282; O -0.857 -0.776 -0.282; N -0.224 2.396 2.338; N 0.224 -2.396 -2.338; C 2.616 1.596 2.549; C 3.198 3.606 1.159; C -2.616 -1.596 -2.549; C -3.198 -3.606 -1.159; C 1.839 1.792 0.159; C -1.839 -1.792 -0.159; C 2.118 2.557 1.460; C -2.118 -2.557 -1.460; C -1.379 3.144 2.866; C 1.379 -3.144 -2.866; C 0.854 3.304 1.908; C -0.854 -3.304 -1.908; C -1.238 -0.341 2.597; C -2.203 1.897 0.007; C 1.238 0.341 -2.597; C 2.203 -1.897 -0.007; H 1.935 0.741 2.685; H 2.737 2.116 3.514; H 3.595 1.180 2.266; H 4.113 3.124 0.783; H 3.461 4.169 2.068; H 2.855 4.326 0.399; H -1.935 -0.741 -2.685; H -2.737 -2.116 -3.514; H -3.595 -1.180 -2.266; H -4.113 -3.124 -0.783; H -3.461 -4.169 -2.068; H -2.855 -4.326 -0.399; H 1.538 2.517 -0.625; H 2.784 1.322 -0.177; H -1.538 -2.517 0.625; H -2.784 -1.322 0.177; H -1.090 3.800 3.707; H -2.148 2.437 3.203; H -1.803 3.761 2.063; H 1.090 -3.800 -3.707; H 2.148 -2.437 -3.203; H 1.803 -3.761 -2.063; H 1.110 4.008 2.729; H 0.466 3.910 1.069; H -1.110 -4.008 -2.729; H -0.466 -3.910 -1.069; H -2.186 -0.903 2.523; H -1.289 0.194 3.562; H -0.445 -1.107 2.710; H -2.558 1.396 -0.910; H -1.780 2.867 -0.320; H -3.101 2.137 0.603; H 2.186 0.903 -2.523; H 1.289 -0.194 -3.562; H 0.445 1.107 -2.710; H 2.558 -1.396 0.910; H 1.780 -2.867 0.320; H 3.101 -2.137 -0.603; H 0.139 1.812 3.099; H -0.139 -1.812 -3.099"}, "AlC8H20NO (the monomer)": {"search": "The learned potential OrbMol-v2 relaxed 32 shaken starts, with its groups turned and its ligands swung about the metal. DFT relaxed the shape that it has in the crystal's start, and the potential's lowest. They ended within 0.3 kJ/mol.", "net_unpaired_electrons": 0, "ligand_atoms_at_bonding_distance": "Al has 2 C and 1 N and 1 O", "dipole_D": 5.05, "structure_Å": "Al 0.650 -0.387 -1.317; O -0.243 1.116 -1.135; N 0.768 -0.745 0.710; C -0.061 1.969 1.704; C -2.382 1.049 1.974; C -1.376 1.217 -0.314; C -1.075 0.943 1.181; C 1.300 -2.082 1.054; C -0.545 -0.490 1.371; C 2.527 -0.123 -1.865; C -0.374 -1.940 -1.998; H 0.824 2.031 1.050; H 0.261 1.734 2.733; H -0.513 2.973 1.716; H -2.832 2.045 1.838; H -2.211 0.901 3.052; H -3.116 0.298 1.638; H -2.180 0.515 -0.635; H -1.798 2.240 -0.393; H 1.387 -2.213 2.146; H 2.287 -2.212 0.589; H 0.621 -2.847 0.655; H -0.451 -0.711 2.453; H -1.262 -1.214 0.946; H 3.050 0.628 -1.247; H 2.587 0.241 -2.905; H 3.123 -1.051 -1.829; H -1.327 -2.120 -1.469; H 0.197 -2.884 -1.961; H -0.640 -1.784 -3.058; H 1.430 -0.038 1.055"}}}, "run_times": ["r²SCAN single point on a molecule, to choose its spin, in VASP, 2 runs (31 to 62 atoms): 41 to 88 s each on 16 vCPUs (AMD EPYC).", "rev-vdW-DF2 relaxation of a crystal and its cell in VASP (124 atoms): 402 s on 16 vCPUs (AMD EPYC).", "single points on a crystal, up to r²SCAN+rVV10, in VASP (124 atoms): 559 s on 16 vCPUs (AMD EPYC).", "single points on a crystal, up to PBE0, in VASP (124 atoms): 2,324 s on 16 vCPUs (AMD EPYC).", "rev-vdW-DF2 single point on a molecule in its crystal's shape, in VASP (62 atoms): 134 s on 16 vCPUs (AMD EPYC).", "a search of a molecule's shapes, with the learned potential OrbMol-v2, 3 runs (31 to 62 atoms): 52 to 157 s each on 8 vCPUs (AMD EPYC, Intel Xeon).", "rev-vdW-DF2 relaxation of a molecule in VASP, 4 runs (31 to 62 atoms): 236 to 1,171 s each on 16 vCPUs (AMD EPYC, Intel Xeon).", "single points on a molecule, up to r²SCAN+rVV10, in VASP, 2 runs (31 to 62 atoms): 261 to 418 s each on 16 vCPUs (AMD EPYC).", "single points on a molecule, up to PBE0, in VASP, 2 runs (31 to 62 atoms): 126 to 419 s each on 16 vCPUs (Intel Xeon)."]}